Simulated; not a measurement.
{"formula": "Mo4O11", "space_group": "Pc", "property": "band gap and magnetic moments under pressure", "method": {"name": "r²SCAN+U (U = 2.7 eV on Mo), from cells of slightly less and more volume with the shape and atoms relaxed, at 0 K", "program": "dft", "known_error": "In our tests of r²SCAN on nine mostly stiff crystals without moments, the gap's dE/d ln V was on average 1.0 eV from the measured one and its dE/dP 7 meV per GPa, though a soft crystal's error per GPa can be many times that, and those tests say nothing of a magnet's slopes."}, "notes": ["The remaining notes are on the crystal's structure and ground state.", "The gap in r²SCAN+U may be too narrow, but a U on Mo or W can also open a gap in a crystal that is really a metal.", "r²SCAN+U can choose the wrong magnetic order, or give one to a crystal that really has none.", "With a U, an order of the d orbitals can distort a crystal far more than it really does."], "caution": "Some of these results are doubtful; see the notes after them.", "structure": {"cell": {"a": 5.521, "b": 6.829, "c": 24.644, "beta": 90.13}, "sites": [["Mo", "2a", 0, 0.0521, 0], ["Mo", "2a", 0.0002, 0.4105, 0.1168], ["Mo", "2a", 0.4847, 0.3817, 0.9431], ["Mo", "2a", 0.4948, 0.2678, 0.5615], ["Mo", "2a", 0.5012, 0.4477, 0.295], ["Mo", "2a", 0.504, 0.1036, 0.1754], ["Mo", "2a", 0.9851, 0.1176, 0.3521], ["Mo", "2a", 0.9993, 0.2271, 0.7335], ["O", "2a", 0.0032, 0.0667, 0.4226], ["O", "2a", 0.0031, 0.4036, 0.681], ["O", "2a", 0.2082, 0.2634, 0.9554], ["O", "2a", 0.2224, 0.2741, 0.3346], ["O", "2a", 0.23, 0.0666, 0.7117], ["O", "2a", 0.2377, 0.4069, 0.5796], ["O", "2a", 0.2656, 0.0765, 0.5176], ["O", "2a", 0.2671, 0.2533, 0.1453], ["O", "2a", 0.2698, 0.3925, 0.7743], ["O", "2a", 0.4878, 0.2728, 0.242], ["O", "2a", 0.4969, 0.0897, 0.615], ["O", "2a", 0.5026, 0.4068, 0.4842], ["O", "2a", 0.504, 0.437, 0.8728], ["O", "2a", 0.7091, 0.2361, 0.3389], ["O", "2a", 0.7203, 0.2224, 0.9602], ["O", "2a", 0.7217, 0.4286, 0.5857], ["O", "2a", 0.738, 0.0924, 0.7158], ["O", "2a", 0.7624, 0.2309, 0.1523], ["O", "2a", 0.7644, 0.4247, 0.7773], ["O", "2a", 0.772, 0.1085, 0.5221], ["O", "2a", 0.9923, 0.2285, 0.052], ["O", "2a", 0.999, 0.0968, 0.8122]], "relaxed_in": "r²SCAN+U (U = 2.7 eV on Mo)", "starting_structure": "a calculated one from the Materials Project"}, "values": {"gap_slope_with_pressure_meV_per_GPa": null, "gap_slope_with_log_volume_eV": null, "least_direct_gap_slope_with_log_volume_eV": null, "log_moment_slope_with_log_volume": null, "hydrostatic_bulk_modulus_GPa": null}, "ground_state": {"method": "r²SCAN+U", "program": "dft", "energy_above_hull_meV_per_atom": 6, "band_gap_eV": 0.8, "magnetic_order": "antiferromagnetic"}, "notes_on_the_results": {"notes": ["Under pressure the structure rearranges, with atoms moving by up to 0.22 Å, so the numbers that follow may be far off, and don't count as results. With 2% less and more volume (steps of 0.02 in ln V), and the shape and atoms relaxed, in the same magnetic order, the pressure changes by +0.93 and −1.34 GPa, which is a bulk modulus of 56.7 GPa. Each 1% of volume changes a by 0.43%, b by 0.36% and c by 0.20%, and the angles too. The r²SCAN+U gap changes by −24 meV when squeezed and by +39 meV when stretched. Those make no single slope. The squeezed side alone gives a dE/d ln V of 1.18 eV and the stretched side 1.95, and neither counts as a result. The least direct gap changes by −24 meV when squeezed and by +39 meV when stretched. Those make no single slope. The squeezed side alone gives a dE/d ln V of 1.18 eV and the stretched side 1.95, and neither counts as a result. The integral of the spin density's size, which is 0.14 μB per atom, changes by −0.91% when squeezed and by +1.51% when stretched, so d ln m/d ln V is 0.61.", "Its elastic constants didn't settle whether the structure is mechanically stable, and these results are for it with its symmetry kept.", "The remaining notes are on the crystal's structure and ground state.", "The crystal's relaxation began in space group Pna2_1 with 60 atoms in the primitive cell, and didn't keep that symmetry."]}, "run_times": {"this_property": ["r²SCAN+U relaxation in a fixed cell, 7 runs (120 atoms, 24 k-points, spin-polarised): from 11 min (5 steps) to 22 min (11 steps) on 16 vCPUs (AMD EPYC), summing to 1.8 h.", "r²SCAN+U relaxation in a fixed cell, 2 runs (120 atoms, 24 k-points, spin-polarised): 8.9 min (8 steps) and 9.6 min (9 steps) on 32 vCPUs (AMD EPYC).", "r²SCAN+U single point with band energies, 3 runs (120 atoms, 24 k-points, bands at 15 k-points, spin-polarised): 3.9 to 5.8 min each on 16 vCPUs (AMD EPYC), summing to 14 min.", "Together these used 42 vCPU-hours."]}}